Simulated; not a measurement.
{"formula": "Ba2LuBiO6", "space_group": "Fm-3m", "property": "spin–orbit splittings at the band edges", "method": {"name": "r²SCAN with spin–orbit coupling", "program": "dft", "known_error": "In our tests on 11 semiconductors with no atom heavier than tellurium, r²SCAN's split-off energies were typically 5% under the measured ones (in Carrier and Wei, arXiv:cond-mat/0403409), while its gaps are usually too narrow, and its spin splittings have had only one test against measurement (Sakano et al., arXiv:1205.3005)."}, "notes": ["The bands, and so the gap, were made self-consistent with spin–orbit coupling, with no atom moved.", "The crystal has an inversion, which with time reversal keeps every level twofold, so no band's spins are split.", "r²SCAN puts lutetium's filled 4f level too high, so it may form the valence top here or mix into it, where a real crystal's doesn't.", "The remaining notes are on the crystal's structure and ground state.", "The gap in r²SCAN is typically 20 to 30% too narrow, by our tests.", "With spin–orbit coupling a gap in r²SCAN is usually too narrow, so it needn't be nearer the real one than the gap without."], "values": {"r²SCAN_gap_without_the_coupling_eV": 2.32, "r²SCAN_gap_with_the_coupling_eV": 2.19, "valence_top_at": "L", "conduction_bottom_at": "Γ", "valence_spin_splitting_meV": 0, "valence_spin_splitting_coefficient_α_eV_Å": 0, "conduction_spin_splitting_meV": 0, "conduction_spin_splitting_coefficient_α_eV_Å": 0}, "structure": {"cell": {"a": 8.532}, "sites": [["Ba", "8c", 0.25, 0.25, 0.25], ["Lu", "4a", 0, 0, 0], ["Bi", "4b", 0.5, 0.5, 0.5], ["O", "24e", 0.2547, 0, 0]], "relaxed_in": "r²SCAN", "starting_structure": "a calculated one from the Alexandria database"}, "ground_state": {"method": "r²SCAN", "program": "dft", "energy_above_hull_meV_per_atom": 0, "magnetic_order": "none"}, "notes_on_the_results": {"notes": ["Without the coupling, neither edge is a threefold level that lies clear of the other bands, so no split-off energy is given."]}, "run_times": {"this_property": ["r²SCAN+SOC single point with band energies (10 atoms, 4×4×4 k-mesh, with a search for the band edges over many further k-points): 10 s on 16 vCPUs (Intel Xeon)."]}}